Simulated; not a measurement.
{"material": "amorphous Sn₄₆Ga₃₄In₂₀ oxide", "nominal_atomic_percent": {"Ga": 12.45, "In": 7.33, "O": 63.37, "Sn": 16.85}, "how_its_cells_were_made": "The learned potential PET-MAD-S 1.6 cooled 6 melts of about 101 atoms (starting temperature 3400 to 3900 K) at 75 to 86 K/ps, with its pressure corrected to DFT's, to 45% of their starting temperature, and then to 300 K in a few ps. VASP, in r²SCAN+rVV10 without spin, then relaxed each glass's atoms and volume at 0 K. Springs kept the hot anions from pairing. So fast a quench leaves more disorder than a real glass has, and the composition may really crystallise or unmix.", "cell": "Number 3 of 6. One cell's values scatter about the glass's.", "atoms_in_the_cell": {"Ga": 13, "In": 7, "O": 64, "Sn": 17}, "structure": {"method": "A learned potential's quench, last relaxed in r²SCAN+rVV10 by our DFT code.", "cubic_cell_side_angstrom": 10.689, "positions_angstrom": {"Ga": [[5.55, 6.56, 6.06], [6.92, 4.39, 7.75], [4.69, 10.58, 3.35], [8.55, 6.41, 5.68], [9.72, 3.45, 7.31], [3.19, 0.39, 6.28], [3.7, 8.21, 5.24], [2.27, 2.22, 3.96], [0.31, 0.49, 9.09], [7.63, 8.55, 2.93], [1.39, 9.15, 3.98], [2.23, 4.64, 9.78], [9.58, 8.75, 0.11]], "In": [[3.48, 3.82, 6.6], [1.67, 7.64, 0.74], [7.45, 0.91, 8.64], [10.09, 6.0, 9.03], [5.27, 8.82, 8.8], [7.08, 0.74, 1.73], [10.1, 0.15, 2.54]], "O": [[3.86, 2.85, 4.81], [0.57, 9.98, 7.56], [1.97, 0.54, 9.83], [3.62, 1.9, 7.49], [7.35, 1.69, 10.63], [8.17, 8.03, 6.39], [4.73, 4.72, 3.01], [7.13, 9.52, 8.09], [2.65, 3.37, 2.42], [1.76, 1.46, 5.62], [10.65, 10.26, 4.46], [1.18, 3.31, 10.31], [5.65, 7.42, 10.54], [9.26, 4.94, 10.48], [0.48, 4.68, 7.57], [5.29, 8.45, 6.29], [0.58, 1.17, 1.17], [6.83, 9.75, 4.07], [3.84, 4.65, 0.19], [6.33, 4.38, 9.53], [3.61, 7.57, 9.08], [8.57, 9.6, 1.55], [1.28, 7.25, 4.08], [9.29, 2.97, 1.53], [1.36, 6.25, 9.86], [8.89, 7.74, 9.42], [7.13, 3.43, 4.22], [5.91, 6.19, 7.79], [9.35, 10.42, 9.53], [3.4, 4.8, 8.36], [8.96, 7.73, 3.84], [8.71, 5.03, 2.98], [0.78, 8.88, 9.94], [5.48, 1.69, 2.87], [10.09, 5.66, 5.02], [5.7, 9.9, 1.79], [10.66, 1.84, 7.86], [10.3, 7.41, 1.24], [8.54, 5.15, 7.18], [4.04, 8.81, 3.44], [2.51, 7.29, 6.68], [1.13, 9.43, 2.16], [8.18, 2.93, 8.4], [8.45, 1.15, 3.28], [3.33, 9.21, 0.6], [0.95, 5.2, 2.34], [6.7, 1.1, 6.53], [6.46, 7.16, 2.43], [6.9, 6.05, 4.96], [6.53, 3.95, 1.45], [9.56, 2.59, 5.62], [4.13, 6.43, 4.86], [3.38, 9.99, 7.89], [4.73, 0.37, 5.18], [2.46, 9.55, 5.4], [8.9, 10.53, 6.62], [2.09, 4.7, 5.14], [0.03, 7.42, 7.47], [3.85, 1.67, 0.47], [3.21, 6.76, 1.86], [0.4, 2.58, 3.43], [5.66, 3.78, 6.53], [2.9, 0.66, 3.03], [5.51, 0.16, 9.42]], "Sn": [[9.05, 3.05, 3.67], [10.58, 0.81, 6.07], [4.56, 3.23, 1.59], [2.34, 0.18, 1.15], [10.21, 6.45, 3.02], [9.27, 8.93, 7.84], [4.77, 8.09, 1.6], [1.93, 8.45, 8.24], [4.85, 5.82, 9.51], [5.77, 2.24, 5.13], [7.92, 3.6, 10.68], [3.79, 1.0, 9.21], [0.62, 3.27, 1.48], [6.68, 5.21, 3.12], [1.0, 6.1, 6.13], [6.96, 9.79, 6.02], [2.85, 5.46, 3.38]]}}, "density": {"method": "The volume that VASP's r²SCAN+rVV10 gave after the learned potential's quench.", "known_error": "It was 4% from the measured density (root mean square) in 45 oxide glasses and dense films.", "g_per_cm3": 6.46}, "thermal_conductivity": {"method": "Calculated by the harmonic theory of Allen and Feldman, in r²SCAN+rVV10 without spin, by our plane-wave PAW DFT code. That relaxed the cell's atoms again at its volume, to 0.003 eV/Å, and found its force constants by perturbation theory, at 500 eV and Γ. They were interpolated to 4×4×4 wavevectors, with the long-ranged forces of the Born charges. A mode's diffusivity sums its couplings to the others by the heat flux, and we gave that sum's delta function a Gaussian's standard deviation of 1.1 meV, which is four spacings of the lower half of the modes. The modes have Bose–Einstein statistics, and the structure is frozen at every temperature. Anharmonicity, the long free paths of sound waves, any electrons' heat and a film's interfaces are left out.", "known_error": "It usually reads low, and it failed its check on films. For about 55 bulk oxide glasses at room temperature, it gave a median 0.8 of the measured value, and 0.65 to 1.1 for eight in ten. About a quarter of those were measured as diffusivities, which we multiplied by our own heat capacities. For 19 oxide and nitride films the median was 0.8 too, but that range was 0.5 to 1.6, and it predicted the changes between one laboratory's films no better than assuming none. In–Zn and In–Ga–Zn oxides read 0.45 to 0.75, and no oxide of Hf or Zr could be checked. Other temperatures are nearly unchecked, and the cold values can be much lower still, as Si₃N₄'s was at 100 K.", "at_300_k_w_per_m_k": 0.88, "along_x_y_and_z_at_300_k_w_per_m_k": [0.867, 0.895, 0.879], "by_temperature_w_per_m_k": {"100 K": 0.463, "150 K": 0.628, "200 K": 0.743, "250 K": 0.824, "300 K": 0.88, "400 K": 0.95, "500 K": 0.988, "600 K": 1.01}}, "dielectric_response": {"method": "Perturbation theory in r²SCAN+rVV10 by our DFT code, on a shifted 2×2×2 mesh, with the ions' part from the harmonic modes at Γ. One soft mode can dominate that part in a cell.", "known_error": "These weren't themselves checked against measurements. In 356 oxide cells both constants were a median 2% above those of a method in VASP, whose static constant erred by about 25% against measured oxides. That one was 1.6 to 1.8 times too high for five of nine films with much La or Zr, and only 0.4 to 0.6 of the four highest measured constants, those of Nb₂O₅, SrTa₂O₆, LaLuO₃ and a bismuth borate.", "electronic_dielectric_constant": 4.25, "static_dielectric_constant": 17.5, "mean_born_charges_e": {"Ga": 3.06, "In": 3.34, "O": -2.09, "Sn": 4.17}}, "run_times": ["r²SCAN+rVV10 relaxation, perturbation theory with a field and Allen–Feldman sums in our DFT code (101 atoms): 704 s on 16 vCPUs (AMD EPYC)."]}